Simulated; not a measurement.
{"film": "amorphous In–Ga–Zn oxide (In:Ga:Zn = 1:2:1)", "defect": "one added H", "method": "Plane-wave PAW DFT in VASP 6.6.1, with the potentials In_d, Ga_d_GW, Zn, O and H, at 450 eV, in a periodic amorphous cell of about 72 metal atoms, made self-consistent at the one k-point (¼, ¼, ¼). Each run begins with a rough one in PBEsol, which in a charged cell gives a BRMIX warning, as it starts from neutral atoms. Every run is a single point at a structure that r²SCAN relaxed in our DFT code, in a cell that a learned potential had quenched. A defect's structure is a minimum from a search about one site. It needn't be the lowest there, nor its charge the stable one. The cell has one defect for about 100 O, and a uniform background cancels any charge. Its O are matched to the perfect film's by the least movement, which also names any vacant site, and a distance from the defect is from the nearest of that site and its H. r²SCAN and LAK are meta-GGAs, and HSE06 is a screened hybrid. A shift is a core electron's binding energy, as XPS sees it, less its element's mean in the perfect cell. An initial-state shift has no hole, and is that of the depth of r²SCAN's 1s level, for the metals too. A shift with the hole comes from the cost in total energy of taking an electron from one atom's O 1s, In 3d, Ga 2p or Zn 2p shell and out of the cell, while the valence electrons relax, without spin, and the atoms and the other core electrons are held. That cost less the 1s level's depth is set against its mean over eight O, or two atoms of that metal, drawn at random from the perfect cell, and the difference is added to the initial-state shift. A defect's cell is aligned with the perfect one on the levels of the half of the atoms that lie furthest from the defect. The atoms described are any hydroxyl's O, the nearest metal to any H on metal and, where electrons are trapped, the nearby metal or pair of metals whose spheres gain most s electrons in r²SCAN. Beside an H, those must also match the metals that hold the electrons in our DFT code. If that leaves no O or no metal, the most changed one is added, which is that within 4 Å whose 1s level the defect moves most, up or down. In, Ga and Zn count as bonded to O within 2.65, 2.35 and 2.5 Å, and to H within 2.45, 2.2 and 2.25, and H to O within 1.3.", "film's_making": "The film is modelled by 8 cubic, periodic and stoichiometric cells of 171 atoms, with no surface and no hydrogen of their own. A learned potential cooled each from a melt, at 10 K/ps from 1,900 to 700 K, at no pressure. r²SCAN relaxed the cells to zero pressure, though a cube keeps a shear stress of about 1 GPa, and aged them: it put a vacancy (neutral, and +2) or a proton at each O, or a hydride beside each metal atom, relaxed, undid that and relaxed again, and kept any form that was over 0.04 eV lower with no O–O or metal–metal bond. A wider search can still find lower ones. A sputtered or ALD film isn't made so, and its structure may differ.", "known_errors": "An initial-state shift can have the wrong sign beside a defect: in our first 450 or so defects, r²SCAN's hole added 0.4 to 1.0 eV at a hydroxyl, and took 0.3 to 1.0 eV from a metal with trapped electrons, 0.2 ± 0.1 from a hydride's metal and 0.1 ± 0.2 from an O beside a vacancy. Beside a charged defect that was alone, with no free carriers, the shifts would be roughly 0.2 eV higher for each positive charge and lower for each negative one, which can be 100% of them, and that isn't added. The few drawn atoms leave the zero of the shifts with a hole unsure by about 0.04 eV, or 8% of a shift of 0.5 eV. In five defects' cells, a cutoff of 600 eV or four k-points moved r²SCAN's shifts by at most 0.01 eV, or 2% of their mean size. Between gases, such shifts were within about 5% of those of PySCF with all electrons, though each metal had only two or three gases. No larger cell was tried, and no second code has repeated a film.", "lab_check": "Against hydroxyls' measured O 1s shifts in eight crystalline hydroxides and oxyhydroxides, r²SCAN's were 14% (0.16 eV) off on average, mostly too small, which passes our bar of 25%. LAK's and HSE06's were 12% off. In amorphous InGaZnO₄, ZnGa₂O₄ and ZnAl₂O₄, seven separations of O 1s from a metal's line, less the same in that metal's own oxide, were 92% (0.23 eV) off in r²SCAN, which misses that bar, though the sources themselves scatter by 0.1 to 0.3 eV. The shifts of metal–metal bonds in GaSe and InSe had the right sign and were 33% too small, but are too few for a test. No shift at a vacancy or a hydride was checked.", "series": "XPS shifts: added H atoms in amorphous In–Ga–Zn oxide (In:Ga:Zn = 1:2:1)", "cell": {"name": "cell 4, site 81", "atoms_with_no_defect": "In18 Ga36 Zn18 O99", "side_Å": 12.97, "film's_density_g/cm³": 5.66}, "charge": "−1", "hydrogen_is": "H on metal", "atoms_within_4_Å_of_the_defect_or_described_below,_by_their_numbers_in_this_cell,_xyz_in_Å": "H 171: 0.00 0.00 0.00; In 13: 1.68 -0.44 -0.25; Ga 24: -2.00 -0.83 -0.55; O 135: -1.14 -0.54 -2.17; O 142: -0.04 2.21 -1.22; O 132: -2.43 0.74 0.30; O 77: 1.54 -1.04 1.88; Ga 32: -0.03 0.90 -2.56; O 91: -1.54 -2.20 0.54; O 149: 1.41 -0.37 -2.54; O 81: 1.23 -2.60 -0.67; Zn 66: -1.72 2.51 -0.30; O 110: 2.67 1.50 -0.04; In 2: 0.20 -2.71 1.52; Ga 33: -2.14 1.04 2.12; O 117: -1.23 -0.10 3.22; In 7: 0.20 -2.33 -2.57; Ga 21: 1.60 3.04 -0.80; Zn 63: 0.78 -0.10 3.47; O 152: 0.94 1.76 3.01; O 79: -1.64 2.79 1.78; O 123: 3.78 -1.02 -0.02; In 12: 2.75 1.90 2.06", "about_this_form": ["This form came from a search for H on metal, which usually isn't the lowest at this charge: in r²SCAN a hydroxyl beside a metal–metal bond is often lower."], "atoms": [{"line": "O 1s of atom 77", "is": "the most changed O within 4 Å", "neighbours_(and_how_many_O_each_metal_has)": "Zn at 1.98 Å (4 O), Zn at 2.00 Å (4 O), In at 2.17 Å (6 O), In at 2.22 Å (5 O)", "from_the_defect_Å": 2.65, "in_the_perfect_film": "Zn at 2.05 Å (4 O), Zn at 2.08 Å (4 O), In at 2.15 Å (5 O), In at 2.19 Å (6 O)", "moved_from_there_Å": 0.32, "initial-state_shift_in_r²SCAN_eV": -0.3, "of_which_the_change_from_the_perfect_film_eV": -0.62, "shift_with_the_hole_eV": {"r²SCAN": -0.51, "LAK": -0.53, "HSE06": -0.54}}, {"line": "In 3d of atom 13", "is": "the nearest metal to an H on metal", "neighbours": "O at 2.19, 2.19, 2.22, 2.25 and 2.31 Å; H at 1.75 Å; nearest metal Zn at 2.94 Å", "from_the_defect_Å": 1.75, "in_the_perfect_film": "O at 2.15, 2.15, 2.17, 2.18 and 2.18 Å; nearest metal Zn at 2.90 Å", "moved_from_there_Å": 0.19, "initial-state_shift_in_r²SCAN_eV": -0.03, "of_which_the_change_from_the_perfect_film_eV": -0.7, "shift_with_the_hole_eV": {"r²SCAN": -0.19, "LAK": -0.18, "HSE06": -0.24}}], "other_atoms_within_4_Å": {"columns": "the atom (and its neighbours), its distance from the defect in Å, its initial-state shift in r²SCAN, and the change in that from the perfect film, in eV", "rows": ["Ga 24 (4 O) 2.23 -0.23 0.06", "O 135 (InGa2) 2.51 -0.09 -0.27", "O 142 (Ga2Zn) 2.53 -0.01 -0.13", "O 132 (Ga2Zn) 2.56 0.09 0.02", "Ga 32 (4 O) 2.71 0.13 -0.19", "O 91 (In2Ga) 2.74 -0.58 -0.10", "O 149 (In2Ga2) 2.93 0.62 -0.06", "O 81 (In3Ga) 2.96 0.08 -0.31", "Zn 66 (4 O) 3.06 0.28 -0.05", "O 110 (In3Ga) 3.07 0.33 -0.14", "In 2 (6 O) 3.11 -0.17 -0.13", "Ga 33 (4 O) 3.19 0.16 0.06", "O 117 (Ga2Zn) 3.45 0.09 -0.04", "In 7 (6 O) 3.48 0.22 -0.03", "Ga 21 (5 O) 3.53 -0.06 -0.02", "Zn 63 (4 O) 3.56 -0.20 -0.19", "O 152 (In2Zn) 3.61 -0.70 -0.02", "O 79 (InGaZn2) 3.69 0.31 0.04", "O 123 (In3Zn) 3.91 0.21 -0.05", "In 12 (6 O) 3.93 0.13 0.02"]}, "initial-state_shifts_in_r²SCAN_of_the_cell's_99_O": {"mean_change_from_the_perfect_film_of_the_12_within_4_Å_eV": -0.14, "greatest_eV": {"here": 0.77, "at_the_same_sites_in_the_perfect_film": 0.71}, "number_over_+0.8_eV": {"here": 0, "at_the_same_sites_in_the_perfect_film": 0}}, "rough_addition_to_the_shifts_beside_the_defect_if_it_were_alone,_with_no_background_or_free_carriers,_as_a_point_charge_in_the_film's_calculated_static_permittivity_eV": -0.21, "mean_seconds_for_one_hole_on_16_vCPUs,_with_the_last_two_starting_from_r²SCAN's_orbitals": {"the start in PBEsol": 196, "r²SCAN": 336, "LAK": 385, "HSE06": 2371}, "run_times": ["r²SCAN ground state, with core levels and field gradients, in VASP, 2 runs (171 to 172 atoms): 764 to 1,137 s each on 16 vCPUs (AMD EPYC, Intel Xeon).", "single points with a core hole in r²SCAN, then LAK, then HSE06, in VASP, 2 runs (172 atoms): 2,697 to 3,881 s each on 16 vCPUs (AMD EPYC).", "LAK ground state, with core levels and field gradients, in VASP (172 atoms): 1,226 s on 16 vCPUs (AMD EPYC).", "HSE06 ground state, with core levels and field gradients, in VASP (172 atoms): 3,666 s on 16 vCPUs (Intel Xeon)."]}